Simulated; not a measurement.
{"material": "amorphous B₀.₆Si₀.₄O₁.₇ on monolayer MoS₂", "family": "amorphous insulators on monolayer channels", "design": {"channel": "MoS2", "host": "B", "guest": "Si", "share": 0.4, "nitrogen": 0}, "what": "one cell of amorphous B₀.₆Si₀.₄O₁.₇", "formula": "B28O80Si19", "method": "Quenched from the melt with the learned potential PET-MAD, which also gave the vibrations, and relaxed with its cell in r²SCAN (our DFT code). The gap with vibrations is from one snapshot, so its difference from the gap at rest is noisy. A gap is at Γ. It passes over one filled level for every 20 anions, and up to as many empty ones that are spread over fewer than ten atoms. The optical permittivity is from r²SCAN in VASP.", "check_against_measurements": {"summary": "This method failed its check, against 20 barriers for holes by photoemission on MoS₂ and WS₂ of one or more layers. A change of insulator was 1.31 eV off (root mean square), where 0.5 was allowed and predicting no change gives 1.28. The values were 1.0 eV off, and the worst, one each of TiO₂ and ZnO, 2.5 eV. Three changes of channel on silica were 0.95 eV off, against 0.57. Six conduction edges by internal photoemission were from 0.4 eV too low to 1.4 eV too high. These figures are from before hydrogen was tethered to the anions in the melt. The channel's gap, which the barrier for electrons subtracts, is unchecked, as are the density, the permittivity and the bonds.", "properties": {}}, "caveats": ["By our own rule, a cell is partly crystallised if its cations' strongest Bragg peak is over half a perfect crystal's. Glassy ones have 0.15 to 0.4 of it, and some lie between.", "The hybrid's gaps of these glasses can miss those of real films by about 2 eV either way. Silica's is 9.9 eV against a measured 8.9 (Afanas'ev and Stesmans, 2000)."], "quench_ps": 13.8, "partly_crystallised": false, "density_g_cm3": 1.83, "optical_permittivity_zz": 1.988, "gap_ev": {"r2scan": 6.589, "hse06": 7.662, "dielectric_dependent_pbe0": 11.03, "dielectric_dependent_pbe0_with_vibrations": 10.544}, "cations": {"B": {"anions_around": 3.0, "median_bond_angstrom": 1.365}, "Si": {"anions_around": 4.0, "median_bond_angstrom": 1.622}}, "largest_force_left_ev_angstrom": 0.048, "structure_from_learned_potential": {"lattice_angstrom": [[12.361, 0.0, 0.0], [0.0, 12.361, 0.0], [0.0, 0.0, 12.361]], "sites_fractional": [["O", 0.1951, 0.0813, 0.2437], ["O", 0.1849, 0.601, 0.5436], ["O", 0.4589, 0.1624, 0.0902], ["O", 0.5047, 0.5493, 0.1394], ["B", 0.1349, 0.5823, 0.6405], ["Si", 0.1478, 0.3062, 0.4111], ["O", 0.6111, 0.0211, 0.1059], ["B", 0.1681, 0.4772, 0.8143], ["B", 0.3214, 0.8724, 0.7757], ["O", 0.6571, 0.4956, 0.9876], ["O", 0.7611, 0.1336, 0.5543], ["O", 0.0736, 0.6497, 0.0344], ["Si", 0.7397, 0.4197, 0.7147], ["B", 0.8022, 0.0602, 0.8558], ["O", 0.2856, 0.6032, 0.3606], ["B", 0.7795, 0.6841, 0.1086], ["O", 0.8528, 0.7219, 0.1813], ["O", 0.1411, 0.323, 0.2805], ["O", 0.3725, 0.6984, 0.5391], ["B", 0.8577, 0.9818, 0.2285], ["O", 0.9104, 0.6944, 0.5365], ["O", 0.6739, 0.8541, 0.9968], ["O", 0.1999, 0.1974, 0.9133], ["B", 0.4221, 0.4761, 0.1397], ["O", 0.3957, 0.2774, 0.9174], ["O", 0.6867, 0.7228, 0.6485], ["B", 0.7078, 0.6166, 0.6334], ["O", 0.8803, 0.2326, 0.1259], ["O", 0.3885, 0.3115, 0.5786], ["O", 0.1614, 0.1792, 0.4344], ["O", 0.1731, 0.9546, 0.6167], ["B", 0.1115, 0.6281, 0.9321], ["Si", 0.1297, 0.7451, 0.1078], ["O", 0.0174, 0.9446, 0.7288], ["O", 0.9131, 0.5216, 0.4533], ["O", 0.4443, 0.3739, 0.1029], ["B", 0.6539, 0.3062, 0.1381], ["Si", 0.8, 0.2593, 0.5585], ["O", 0.4025, 0.1248, 0.6132], ["O", 0.2074, 0.9749, 0.4284], ["O", 0.0465, 0.8014, 0.191], ["O", 0.9028, 0.0176, 0.8572], ["B", 0.0134, 0.2258, 0.8342], ["O", 0.1653, 0.7073, 0.8745], ["Si", 0.6305, 0.5189, 0.1144], ["O", 0.322, 0.5012, 0.1759], ["O", 0.8723, 0.433, 0.7138], ["O", 0.8811, 0.9356, 0.127], ["Si", 0.2406, 0.5812, 0.2402], ["O", 0.7898, 0.7055, 0.9992], ["Si", 0.2296, 0.0882, 0.3694], ["O", 0.7427, 0.0535, 0.9474], ["B", 0.9874, 0.0328, 0.7873], ["O", 0.6837, 0.5387, 0.7087], ["B", 0.8605, 0.5989, 0.5102], ["B", 0.9996, 0.717, 0.5967], ["O", 0.2343, 0.3979, 0.852], ["O", 0.5672, 0.8573, 0.7614], ["O", 0.5442, 0.9921, 0.8999], ["O", 0.325, 0.7879, 0.7027], ["O", 0.5806, 0.0743, 0.6494], ["O", 0.0112, 0.1303, 0.2299], ["O", 0.1736, 0.8339, 0.0212], ["B", 0.461, 0.0874, 0.3761], ["B", 0.9075, 0.1529, 0.1956], ["O", 0.3324, 0.8827, 0.5345], ["O", 0.7595, 0.1086, 0.7646], ["B", 0.1923, 0.8073, 0.9152], ["Si", 0.6897, 0.8279, 0.7253], ["O", 0.1034, 0.5282, 0.889], ["O", 0.9774, 0.2295, 0.9384], ["O", 0.6271, 0.2219, 0.203], ["Si", 0.0622, 0.4088, 0.2185], ["Si", 0.9383, 0.3088, 0.0353], ["O", 0.0337, 0.1322, 0.7785], ["B", 0.3372, 0.3905, 0.5224], ["B", 0.0782, 0.9064, 0.6459], ["B", 0.5064, 0.9336, 0.8143], ["O", 0.7559, 0.5806, 0.5397], ["O", 0.8314, 0.3141, 0.4429], ["O", 0.3768, 0.4931, 0.5238], ["O", 0.7376, 0.9302, 0.6558], ["O", 0.3559, 0.1202, 0.3794], ["O", 0.2972, 0.2326, 0.7279], ["O", 0.9086, 0.2619, 0.6338], ["B", 0.237, 0.9377, 0.5274], ["Si", 0.9204, 0.8301, 0.1998], ["O", 0.7612, 0.7987, 0.8325], ["B", 0.3455, 0.7898, 0.5942], ["Si", 0.394, 0.2664, 0.0488], ["O", 0.8483, 0.3919, 0.9884], ["O", 0.1214, 0.5247, 0.2341], ["O", 0.6639, 0.409, 0.1806], ["Si", 0.7206, 0.3852, 0.9553], ["O", 0.5219, 0.0752, 0.4679], ["O", 0.0172, 0.3233, 0.7781], ["O", 0.2285, 0.6956, 0.1776], ["O", 0.8292, 0.087, 0.2396], ["O", 0.0394, 0.3548, 0.4652], ["O", 0.2489, 0.3718, 0.459], ["O", 0.946, 0.4065, 0.2816], ["O", 0.2411, 0.8808, 0.8507], ["O", 0.7093, 0.3353, 0.6181], ["B", 0.5011, 0.0926, 0.5748], ["B", 0.3621, 0.2231, 0.6394], ["B", 0.1967, 0.1914, 0.024], ["O", 0.0449, 0.8169, 0.5903], ["Si", 0.6423, 0.9812, 0.9867], ["O", 0.1769, 0.5053, 0.7078], ["O", 0.1205, 0.1303, 0.0738], ["O", 0.7051, 0.3642, 0.8282], ["O", 0.5098, 0.066, 0.2804], ["O", 0.2689, 0.2496, 0.0849], ["O", 0.8813, 0.9035, 0.3058], ["O", 0.0376, 0.3734, 0.0943], ["B", 0.11, 0.1157, 0.183], ["B", 0.7418, 0.7866, 0.9416], ["O", 0.4014, 0.9474, 0.7845], ["O", 0.6675, 0.2888, 0.0284], ["B", 0.9351, 0.341, 0.7059], ["Si", 0.7112, 0.06, 0.6525], ["Si", 0.3049, 0.598, 0.4901], ["Si", 0.9274, 0.3989, 0.4113], ["Si", 0.2835, 0.2775, 0.8483], ["Si", 0.553, 0.1183, 0.1699], ["O", 0.7011, 0.6208, 0.1518], ["O", 0.0426, 0.6377, 0.663]]}, "structure_after_r2scan": {"lattice_angstrom": [[13.117, -0.01, -0.047], [-0.01, 12.4, -0.062], [-0.047, -0.062, 11.808]], "sites_fractional": [["O", 0.1964, 0.0793, 0.2434], ["O", 0.1893, 0.6147, 0.5311], ["O", 0.465, 0.1731, 0.0718], ["O", 0.5047, 0.5534, 0.1299], ["B", 0.1378, 0.5838, 0.6255], ["Si", 0.1428, 0.3018, 0.4096], ["O", 0.608, 0.0357, 0.1126], ["B", 0.1696, 0.479, 0.8004], ["B", 0.3373, 0.8729, 0.7912], ["O", 0.6652, 0.4936, 0.9955], ["O", 0.7633, 0.1349, 0.5476], ["O", 0.0702, 0.6521, 0.0239], ["Si", 0.7468, 0.4187, 0.718], ["B", 0.806, 0.0605, 0.8627], ["O", 0.2967, 0.6014, 0.349], ["B", 0.7693, 0.6819, 0.1184], ["O", 0.8486, 0.7084, 0.1894], ["O", 0.1286, 0.3123, 0.2728], ["O", 0.373, 0.6942, 0.5422], ["B", 0.8682, 0.9697, 0.2255], ["O", 0.9091, 0.6924, 0.5442], ["O", 0.6761, 0.8645, 0.0144], ["O", 0.1989, 0.205, 0.9027], ["B", 0.4228, 0.4849, 0.1229], ["O", 0.3861, 0.2806, 0.8986], ["O", 0.6872, 0.7202, 0.6469], ["B", 0.7147, 0.6156, 0.6343], ["O", 0.8986, 0.2345, 0.143], ["O", 0.3781, 0.3008, 0.542], ["O", 0.1669, 0.1791, 0.4399], ["O", 0.1686, 0.9379, 0.6327], ["B", 0.1167, 0.6321, 0.9222], ["Si", 0.1199, 0.7444, 0.1073], ["O", 0.0222, 0.9368, 0.7509], ["O", 0.9218, 0.5135, 0.4734], ["O", 0.4404, 0.3807, 0.0892], ["B", 0.643, 0.3122, 0.1547], ["Si", 0.8039, 0.2589, 0.5525], ["O", 0.4251, 0.1418, 0.6363], ["O", 0.1825, 0.9705, 0.4361], ["O", 0.0372, 0.7839, 0.1986], ["O", 0.9013, 0.0195, 0.8637], ["B", 0.0092, 0.2235, 0.8334], ["O", 0.1772, 0.7102, 0.8727], ["Si", 0.6254, 0.523, 0.1222], ["O", 0.3267, 0.5175, 0.1479], ["O", 0.8719, 0.4302, 0.7236], ["O", 0.8866, 0.9161, 0.122], ["Si", 0.246, 0.5817, 0.2261], ["O", 0.7735, 0.708, 0.0053], ["Si", 0.2224, 0.0786, 0.377], ["O", 0.7508, 0.0567, 0.9598], ["B", 0.9856, 0.0297, 0.7976], ["O", 0.695, 0.5381, 0.7138], ["B", 0.8656, 0.5946, 0.5182], ["B", 0.999, 0.7146, 0.5975], ["O", 0.232, 0.4028, 0.8443], ["O", 0.5664, 0.8578, 0.7497], ["O", 0.5679, 0.998, 0.8913], ["O", 0.3401, 0.7941, 0.7093], ["O", 0.5921, 0.0833, 0.6469], ["O", 0.0191, 0.1082, 0.2241], ["O", 0.1584, 0.8396, 0.0237], ["B", 0.4439, 0.0878, 0.3803], ["B", 0.9221, 0.1417, 0.1964], ["O", 0.3081, 0.8686, 0.5263], ["O", 0.7643, 0.1049, 0.7664], ["B", 0.1977, 0.8104, 0.9201], ["Si", 0.6847, 0.8303, 0.7205], ["O", 0.108, 0.534, 0.8737], ["O", 0.9696, 0.2264, 0.9396], ["O", 0.6064, 0.2307, 0.2191], ["Si", 0.0663, 0.4108, 0.2132], ["Si", 0.9378, 0.3089, 0.0399], ["O", 0.0289, 0.1281, 0.7791], ["B", 0.3243, 0.3888, 0.5074], ["B", 0.0754, 0.8988, 0.6607], ["B", 0.5177, 0.9338, 0.8147], ["O", 0.7649, 0.5792, 0.5392], ["O", 0.8425, 0.3124, 0.434], ["O", 0.3629, 0.4893, 0.5241], ["O", 0.7307, 0.931, 0.6481], ["O", 0.3426, 0.0901, 0.4033], ["O", 0.2871, 0.2445, 0.7034], ["O", 0.9035, 0.2603, 0.6359], ["B", 0.2194, 0.9248, 0.5324], ["Si", 0.9183, 0.8139, 0.2041], ["O", 0.7484, 0.8102, 0.8373], ["B", 0.3417, 0.7869, 0.5948], ["Si", 0.3933, 0.271, 0.0353], ["O", 0.8454, 0.3866, 0.9999], ["O", 0.1387, 0.5156, 0.2263], ["O", 0.6468, 0.4158, 0.1981], ["Si", 0.7248, 0.3822, 0.9663], ["O", 0.5151, 0.0903, 0.466], ["O", 0.0157, 0.3214, 0.7772], ["O", 0.2189, 0.6975, 0.1721], ["O", 0.8452, 0.0758, 0.233], ["O", 0.0393, 0.3447, 0.4679], ["O", 0.2347, 0.3801, 0.4487], ["O", 0.9595, 0.4229, 0.2823], ["O", 0.2603, 0.8805, 0.8682], ["O", 0.7197, 0.3385, 0.6116], ["B", 0.5099, 0.1066, 0.5805], ["B", 0.3632, 0.2284, 0.6261], ["B", 0.2026, 0.1969, 0.0186], ["O", 0.0351, 0.8165, 0.5972], ["Si", 0.6499, 0.991, 0.9938], ["O", 0.1769, 0.501, 0.6878], ["O", 0.1269, 0.1418, 0.07], ["O", 0.7107, 0.3597, 0.8327], ["O", 0.4761, 0.0797, 0.2717], ["O", 0.2785, 0.2467, 0.0805], ["O", 0.8859, 0.8948, 0.3108], ["O", 0.035, 0.3804, 0.0841], ["B", 0.1151, 0.1126, 0.1801], ["B", 0.7327, 0.7944, 0.9511], ["O", 0.4146, 0.9448, 0.8079], ["O", 0.6723, 0.2902, 0.0448], ["B", 0.9321, 0.3401, 0.7099], ["Si", 0.7137, 0.0619, 0.6488], ["Si", 0.3053, 0.5992, 0.4853], ["Si", 0.9362, 0.3973, 0.4142], ["Si", 0.2768, 0.2828, 0.8327], ["Si", 0.5406, 0.1291, 0.1697], ["O", 0.6912, 0.6255, 0.1648], ["O", 0.0492, 0.6331, 0.6533]]}, "run_times": ["r²SCAN and HSE06 on the channel in our DFT code, 2 runs (3 to 12 atoms): 8 to 30 s each on 16 vCPUs (AMD EPYC, Intel Xeon).", "melt, quench and vibrations of the glass with PET-MAD, 6 runs (127 atoms): 986 to 2,256 s each on 4 vCPUs (AMD EPYC, Intel Xeon).", "r²SCAN relaxation of the glass in our DFT code, 6 runs (127 atoms): 187 to 671 s each on 16 vCPUs (AMD EPYC).", "levels of the glass in our DFT code, once with HSE06 and twice with dielectric-dependent PBE0, 6 runs (127 atoms): 265 to 367 s each on 16 vCPUs (AMD EPYC, Intel Xeon).", "melt and quench of the film with PET-MAD, 16 runs (147 atoms): 2,147 to 4,354 s each on 4 vCPUs (AMD EPYC).", "relaxation of the sheet on the film with PET-MAD and D3, 16 runs (183 atoms): 515 to 844 s each on 4 vCPUs (AMD EPYC).", "r²SCAN+rVV10 relaxation of the stack in our DFT code, 16 runs (183 atoms): 61 to 147 s each on 16 vCPUs (AMD EPYC, Intel Xeon)."]}